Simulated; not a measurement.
{"formula": "La2RuPt3As4", "space_group": "P-4m2", "property": "plasma frequency and Fermi velocity", "method": {"name": "r²SCAN", "program": "The DFT code and BoltzTraP2 26.3.1", "known_error": "In our tests on 28 metals, its plasma frequencies missed the measured ones by 13% in the median and were mostly too high, most of all in the magnets Fe and FeSn, at 1.7 and 2.6 times the measured."}, "notes": ["BoltzTraP2 interpolated the bands from 2310 irreducible k-points. The sums over the Fermi surface are at 300 K, without spin–orbit coupling. The plasma frequency is Drude's, unscreened. All electrons are taken to have one mean free path λ, which isn't calculated. Correlations that make electrons heavier are left out.", "These are the figures of the magnetic order that is given, and can change much with that order.", "The remaining notes are on the crystal's structure and ground state.", "The magnetic orders were compared without spin–orbit coupling, which is strong on Ru, and can change which is lowest.", "r²SCAN can give a metal moments that are too large, or that the real one lacks, and can choose the wrong order."], "values": {"plasma_frequency_eV": 2.74, "rms_fermi_velocity_1e5_m_per_s": 4.55, "resistivity_times_mean_free_path_1e-16_ohm_m2": 34.9, "lowest_plasma_frequency_eV": 2.37, "highest_plasma_frequency_eV": 2.91, "resistivity_times_mean_free_path_along_best_axis_1e-16_ohm_m2": 30.6, "resistivity_times_mean_free_path_along_worst_axis_1e-16_ohm_m2": 48.4}, "structure": {"cell": {"a": 4.389, "c": 10.086}, "sites": [["La", "2g", 0, 0.5, 0.2494], ["Ru", "1a", 0, 0, 0], ["Pt", "1b", 0.5, 0.5, 0], ["Pt", "2g", 0, 0.5, 0.6213], ["As", "1c", 0.5, 0.5, 0.5], ["As", "1d", 0, 0, 0.5], ["As", "2g", 0, 0.5, 0.8689]], "relaxed_in": "r²SCAN", "starting_structure": "a calculated one from the Alexandria database"}, "ground_state": {"method": "r²SCAN", "program": "dft", "energy_above_hull_meV_per_atom": 101, "magnetic_order": "antiferromagnetic"}, "notes_on_the_results": {"notes": ["The plasma frequency is 2.91 eV in the ab plane and 2.37 along c, with a root mean square of 2.74. On their own k-mesh, these sums have 0.27 states per eV and atom at the Fermi level.", "The resistivity times λ is 30.6 × 10⁻¹⁶ Ω m² in the ab plane and 48.4 along c, with a harmonic mean of 34.9."]}, "run_times": {"this_property": ["r²SCAN single point with band energies, 16 runs (20 atoms, 256 k-points, spin-polarised): from 49 s (bands at 30 k-points) to 12 min (bands at 459 k-points) on 16 vCPUs, summing to 84 min.", "BoltzTraP2, band interpolation and Boltzmann transport, 6 runs (20 atoms, 14 bands): from 5 s (30 irreducible k-points) to 65 s (2,310 irreducible k-points) on 4 vCPUs (AMD EPYC), summing to 1.8 min.", "Together these used 23 vCPU-hours."]}}